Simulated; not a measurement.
{"formula": "BaTiS4", "space_group": "C2/c", "property": "refractive index and optical absorption", "method": {"name": "r²SCAN+rVV10 by independent particles, moved to HSE06's gap, without excitons, local fields, phonons or spin–orbit coupling", "program": "dft", "known_error": "In our tests on 54 crystals with direct gaps over 1.2 eV, it missed the refractive index measured below the gap by 3% on average, while Abbe numbers were about a quarter too high, and absorption near the edge was often only half the measured."}, "notes": ["The onsets share the error of HSE06's gap. In our tests on 150 semiconductors to which it gave 1 to 4 eV, HSE06 missed the measured gap by 0.3 eV on average, and was up to about 1 eV too narrow in ionic ones.", "Coordinates of k are in the reciprocal axes of the conventional cell.", "The remaining notes are on the crystal's structure and ground state.", "The gap in r²SCAN+rVV10 is typically 20 to 30% too narrow, by our tests."], "structure": {"cell": {"a": 6.986, "b": 16.708, "c": 5.671, "beta": 95.96}, "sites": [["Ba", "4e", 0, 0.1803, 0.25], ["Ti", "4e", 0, 0.4147, 0.25], ["S", "8f", 0.1266, 0.4421, 0.6695], ["S", "8f", 0.2503, 0.3345, 0.2163]], "relaxed_in": "r²SCAN+rVV10", "starting_structure": "a calculated one from the Alexandria database"}, "values": {"refractive_index_at_long_wavelengths": 2.41, "electronic_permittivity": 5.8, "refractive_index_at_589_nm": 2.67, "refractive_index_at_589_nm_by_polarisation": {"at 34° from c": 2.52, "along b": 2.59, "at 28° from a": 2.88}, "birefringence_at_long_wavelengths": 0.259, "birefringence_at_589_nm": 0.361, "abbe_number": null, "onset_of_direct_absorption_at_1_per_μm_eV": 2.44, "onset_above_band_gap_eV": 0.19, "onset_of_direct_absorption_at_10_per_μm_eV": 2.96, "direct_absorption_at_589_nm_per_μm": 0, "efficiency_of_an_ideal_solar_cell_0.5_μm_thick_by_direct_absorption_percent": 12.4}, "ground_state": {"method": "r²SCAN+rVV10", "program": "dft", "energy_above_hull_meV_per_atom": 128, "magnetic_order": "none"}, "notes_on_the_results": {"notes": ["Every transition is moved up by 0.69 eV, which makes the least direct gap 2.40 eV, as in HSE06. The band gap in HSE06 is 2.25 eV, and without phonons nothing is absorbed between the two.", "The transition across r²SCAN+rVV10's least direct gap, at a point near k = (0.04, 1, 0.19), is weak: its Kane energy 2|p|²/m is 0.08 eV, as a mean over polarisations. The first transition at that point whose mean Kane energy is 1 eV or more lies 0.65 eV higher.", "Some polarisation reaches 1 per μm at 2.40 eV, and at 2.57 eV all of them do, a spread of 0.17 eV. The first polarisation lies nearly perpendicular to the bc plane and the last along b, 90° apart.", "Up to 9 eV, the mean ε₂, smoothed by 0.1 eV, has peaks of 6.5 at 3.2 eV, 7.9 at 5.0 eV, 5.3 at 7.5 eV and 5.7 at 8.7 eV.", "The mean index rises by 0.3500 from 656 to 486 nm, for an Abbe number of 4.8, which doesn't count, since the crystal absorbs at or near those wavelengths.", "Sunlight (AM1.5G) offers 9.7 mA/cm² above the band gap of 2.25 eV, of which a film 500 nm thick on a mirror, with no reflection at its front, absorbs 6.9 by direct transitions. With only the radiative loss of a perfect absorber with that gap, a film's efficiency would be 12.4%."]}, "run_times": {"this_property": ["HSE06 single point with band energies (12 atoms, 32 k-points, bands at 6 k-points): 16 s on 16 vCPUs (Intel Xeon).", "r²SCAN+rVV10 single point with independent-particle optics (12 atoms, 60 k-points, 125 bands, k·p interpolation between the k-points): 98 s on 4 vCPUs (Intel Xeon).", "r²SCAN+rVV10 single point with independent-particle optics (12 atoms, 60 k-points, 1 k-point for the optics, 43 empty bands): 57 s on 4 vCPUs (Intel Xeon).", "Together these used 15 vCPU-minutes."]}}